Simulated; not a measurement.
{"defect": "H in place of O", "place": "8.7 Å from the electrode's outer plane at interface 1, in the monoclinic HfO₂", "stack": "monoclinic HfO₂(001) between Ti₃AlC(001) electrodes", "series": ["H in place of O, in a stack of monoclinic HfO₂(001) between Ti₃AlC(001) electrodes, by its depth", "Impurities in place of O in the middle of the oxide, in a stack of monoclinic HfO₂(001) between Ti₃AlC(001) electrodes, by the element", "H in place of O in the middle of the oxide, for monoclinic HfO₂ between electrodes, by the electrode"], "model": "The clean cell has 276 atoms and an area of 132 Å², with sides of 11.5 and 11.6 Å. It repeats the electrode and the oxide with no vacuum, so it's a shorted capacitor with two interfaces, whose outer planes of metal are 18.8 Å apart. The electrode is 5 atomic planes of cubic antiperovskite Ti₃AlC(001), ending in its planes of Ti and Al, as a stand-in for TiAlC. It's strained by −1.7% and −3.0% in the plane, to fit the oxide, which has r²SCAN's lattice. The oxide has its exact formula, with no further oxygen for the electrode. From interface 1 to 2, its planes of 10 cations have 10, 20, 20, 20, 20, 20 and 10 O atoms before, between and after them. The learned potential PET-MAD annealed its faces from 2200 K, with springs that kept the electrode whole and the layers from mixing. r²SCAN took the lowest of 2 such stacks, tried 14 local disturbances on it (none of the last round lowered it by over 0.06 eV), and relaxed its atoms and period. It is one model, and a real interface has many structures.", "method": "Plane-wave PAW DFT, with waves that fade out about a cutoff of 510 eV and end at 561, a shifted 2×2×1 k-mesh and 0.2 eV of Gaussian smearing, extrapolated to none. The meta-GGA r²SCAN and the screened hybrid HSE06 each relaxed all the atoms, and the meta-GGA LAK is a single point on r²SCAN's structures. Each functional's last run had a search for lower electronic states, and a free spin unless a note says otherwise. A hybrid gives the oxide the widest gap of these, and is the least suited to the metal. The learned potential PET-MAD relaxed 13 starts at this site. r²SCAN relaxed 1 of the resulting forms, and then the lowest with its ions moved as for a higher and a lower charge. HSE06 began from r²SCAN's lowest, from any near rival of another charge, and with those moves if a level lay near the Fermi level. Before r²SCAN's lowest form was chosen, another learned potential relaxed 64 distortions of the best so far, and r²SCAN relaxed 1 of the new forms that it gave. The lattice is the clean stack's. Every formation energy includes r²SCAN's step to a 4×4×1 mesh, which is −0.00 eV. The oxide's band edges are its bulk's in the same functional, lined up by the potential at its inner atoms. The cell is neutral, so any charge on the defect comes from the electrodes, whose Fermi level sets it. Every value is for this cell's 7.5 × 10¹³ defects per cm², with no correction to a lone defect. Inside the oxide that density favours smaller charges, lowers a positive defect's levels and raises a negative one's. No value has vibrations or temperature.", "known_errors": "Against 10 measured barriers for electrons, in stacks with stoichiometric interfaces, HSE06 was 1.34 eV off on average (42% of their size), mostly too low. That failed our check, as it did no better between like cases than predicting no change. Against 8 measured barriers for electrons, in stacks with oxidised interfaces, HSE06 was 0.80 eV off on average (25% of their size), mostly too low. That failed our check, as it did no better between like cases than predicting no change. A defect's shift of the barrier had the measured sign in 9 of 9 cases in HSE06, as a median over sites, though 7 of those medians were under 0.1 eV. No formation energy or size of a shift was checked. Where this model's barriers differ from a real gate's, a defect inside the oxide can take another charge there, and its energy differs by about its charge times that. In r²SCAN, doubling the cell's area (at one k-point) lowered the formation energies of charged defects inside the oxide by 0.07 to 0.21 eV in HfO₂ (four cases, averaging 3.5% of their mean size) and by 0.4 to 0.5 eV in SiO₂ (three, 23%). It moved two in amorphous Al₂O₃ by −0.1 and +0.7 eV, the second of which had rebuilt the small cell's glass, and two at an interface by up to 0.06 eV. A harder search, from other random starts, agreed within 0.02 eV in 22 of 23 sampled cases, and lowered one O vacancy in a glass by 1.4 eV (23%). Both used only PET-MAD. Further starts from another learned potential lowered 5 of 50 cases by over 0.1 eV, by a median of 0.4 eV (19%) and up to 4.8, and the method says whether this case had those. No search annealed, so a lower form can still be missed, above all in a glass.", "notes": ["With a free spin HSE06 makes a false magnet of this electrode (0.12 μB on its average atom), so its values here have no spin.", "In LAK and r²SCAN the spins of far atoms differ from the clean stack's, which adds noise to that energy.", "In LAK the program warned that some Bader basins are unstable, as they can be in a metal, so those atoms' charges are less sure."], "conventions": "A formation energy exchanges atoms with H₂ molecules and O₂ molecules. Edges and peaks count from the Fermi level, and the near atoms' places from the defect, with z rising through the oxide from interface 1 to 2. The barrier runs from the Fermi level to the oxide's conduction edge, and HSE06's is for its own relaxed stack. The bands' shift fades towards a far electrode because the two are shorted. A peak is one in the density of Kohn–Sham states on the oxide's atoms near the defect, between −5 and +2.8 eV, and isn't a charge transition level. An orbital of both spins that lay wholly on those atoms would count as two states. The defect's charge state counts from the clean site, and is inferred from the count of electrons, the spin and the electrode's gain of Bader electrons, where those agree. Other charge states are given if they were found within 0.7 eV in r²SCAN, or 0.35 in HSE06. The electrode's gain is a tenth to four fifths of the charge, since the oxide's polarisation offsets part of it, and its outer layer can take part.", "the_site_in_the_clean_stack_in_r²SCAN": [{"atom": "O180", "bonds_angstrom": ["Hf 2.03", "Hf 2.08", "Hf 2.14"], "bader_charge": -1.34}], "formation_energy_eV": {"HSE06": 5.83, "LAK": 5.84, "r²SCAN": 5.94}, "inferred_charge_state": {"HSE06": "+1", "LAK": "+1", "r²SCAN": "+1"}, "electron_barrier_of_the_clean_interface_eV": {"HSE06": 0.84, "LAK": 0.69, "r²SCAN": 0.57}, "agreement_of_the_functionals": {"formation_energy": "the same sign in all, with a spread of 0.11 eV, or 2% of its mean size"}, "relaxed_structure": {"HSE06": {"bonds_angstrom": {"H277": {"Hf175": 2.13, "Hf171": 2.16, "Hf201": 2.23}}, "largest_move_of_a_host_atom_angstrom": {"within 5 Å": 0.15, "beyond": 0.17}, "near_atoms_angstrom": {"H277": [0.0, 0.0, 0.0], "Hf175": [2.05, 0.34, -0.43], "Hf171": [-1.86, -0.68, -0.87], "Hf201": [-0.41, 1.12, 1.89], "O191": [-2.18, 0.69, 0.82], "O195": [1.58, 1.36, 1.36], "O151": [-0.65, -0.28, -2.57], "O210": [0.1, -0.69, 2.65], "O166": [-0.81, -2.4, -1.18], "O165": [1.41, 2.07, -1.29], "O189": [2.23, -1.51, 0.84], "O160": [1.9, -1.27, -1.77], "O186": [-0.69, 2.91, 0.57], "O157": [-2.66, 1.04, -1.75], "Hf205": [0.96, -2.54, 2.21], "O182": [-3.08, -1.69, 0.55], "O196": [-0.76, -3.24, 1.41]}}, "r²SCAN": {"bonds_angstrom": {"H277": {"Hf175": 2.12, "Hf171": 2.16, "Hf201": 2.22}}, "largest_move_of_a_host_atom_angstrom": {"within 5 Å": 0.14, "beyond": 0.16}}}, "electrons": {"HSE06": {"oxide_edges_nearest_the_defect_in_the_clean_stack_eV": {"valence": -4.84, "conduction": 0.85}, "those_edges_as_the_layer_of_defects_shifts_them_eV": {"valence": -5.02, "conduction": 0.66}, "peaks_that_it_adds_in_that_gap": "none found", "bader_electrons_gained_by_the_electrode": 0.15, "bader_charges": {"H277": -0.64, "Hf175": 2.71, "Hf171": 2.73, "Hf201": 2.73}, "their_changes_from_the_clean_stack": {"Hf175": -0.06, "Hf171": -0.04, "Hf201": -0.04}, "shift_of_the_oxide's_bands_eV_by_distance_from_that_interface": {"4 Å": -0.07, "6 Å": -0.16, "10 Å": -0.18, "13 Å": -0.13, "15 Å": -0.06}}, "LAK": {"oxide_edges_nearest_the_defect_in_the_clean_stack_eV": {"valence": -4.11, "conduction": 0.7}, "those_edges_as_the_layer_of_defects_shifts_them_eV": {"valence": -4.27, "conduction": 0.53}, "peaks_that_it_adds_in_that_gap": "none found", "bader_electrons_gained_by_the_electrode": 0.13, "bader_charges": {"H277": -0.66, "Hf175": 2.73, "Hf171": 2.74, "Hf201": 2.74}, "their_changes_from_the_clean_stack": {"Hf175": -0.06, "Hf171": -0.03, "Hf201": -0.04}, "spin_on_the_near_atoms_muB": 0.0, "shift_of_the_oxide's_bands_eV_by_distance_from_that_interface": {"4 Å": -0.03, "6 Å": -0.13, "10 Å": -0.18, "13 Å": -0.14, "15 Å": -0.07}}, "r²SCAN": {"oxide_edges_nearest_the_defect_in_the_clean_stack_eV": {"valence": -4.01, "conduction": 0.57}, "those_edges_as_the_layer_of_defects_shifts_them_eV": {"valence": -4.17, "conduction": 0.41}, "peaks_that_it_adds_in_that_gap": "none found", "bader_electrons_gained_by_the_electrode": 0.11, "bader_charges": {"H277": -0.64, "Hf175": 2.67, "Hf171": 2.69, "Hf201": 2.69}, "their_changes_from_the_clean_stack": {"Hf175": -0.06, "Hf171": -0.04, "Hf201": -0.04}, "spin_on_the_near_atoms_muB": 0.0, "shift_of_the_oxide's_bands_eV_by_distance_from_that_interface": {"4 Å": -0.03, "6 Å": -0.13, "10 Å": -0.17, "13 Å": -0.13, "15 Å": -0.07}}}, "run_times": ["search of the defect's forms with the learned potential PET-MAD (276 atoms): 129 s on 16 vCPUs (Intel Xeon).", "relaxation with r²SCAN (276 atoms): 187 s on 16 vCPUs (AMD EPYC).", "single point with r²SCAN, 3 runs (276 atoms): 1,720 to 4,721 s each on 32 vCPUs (AMD EPYC, AMD EPYC 9755).", "relaxation with r²SCAN, 5 runs (276 atoms): 1,048 to 4,438 s each on 32 vCPUs (AMD EPYC, AMD EPYC 9755).", "relaxations with a learned potential, and not DFT (276 atoms): 12 s on one shared H100.", "single point with r²SCAN (276 atoms): 109 s on one H200.", "single point with r²SCAN (276 atoms): 1,463 s on 60 vCPUs (AMD EPYC).", "single point with HSE06, 3 runs (276 atoms): 100 to 821 s each on one H200.", "relaxation with HSE06 (276 atoms): 51 s on one H200.", "relaxation with HSE06 (276 atoms): 1,493 s on 32 vCPUs (AMD EPYC).", "run in the DFT code that needed a larger machine (276 atoms): 1,603 s on 32 vCPUs (AMD EPYC).", "single point with HSE06 (276 atoms): 102 s on one H100.", "single point with LAK, 2 runs (276 atoms): 1,757 to 1,937 s each on 32 vCPUs (AMD EPYC)."]}